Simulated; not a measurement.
{"formula": "Zn2PN3", "space_group": "Cmc2_1", "property": "relaxed structure and ground state", "method": {"name": "r²SCAN", "program": "ABINIT 10.8.3", "in_general": "The crystal is relaxed with density functional theory in ABINIT, a plane-wave PAW code, using r²SCAN, a meta-GGA functional, with spin. DFT starts from a learned potential's guess (PET-MAD or PET-OMat) where that lies near the starting structure, and from the starting structure too where the guess goes far. A few collinear magnetic orders are tried wherever a moment survives, and the relaxation keeps the starting symmetry unless such an order lowers it. All this is at 0 K, for perfectly ordered crystals, without zero-point energy, spin–orbit coupling, a Hubbard U or long-range dispersion forces. ABINIT's PAW files are the JTH set, which was made with PBE.", "caveats": ["With this program's PAW files, the formation energies of some oxides, nitrides and fluorides lay 0.04 to 0.07 eV per atom from another program's in tests."]}, "values": {"volume_Å3_per_atom": 10.47, "density_g_per_cm3": 5.38, "formation_energy_eV_per_atom": -0.52, "band_gap_eV": 3.09, "least_direct_gap_eV": 3.82, "magnetic_order": "none"}, "structure": {"cell": {"a": 9.334, "b": 5.454, "c": 4.937}, "sites": [["Zn", "8b", 0.1648, 0.1591, 0], ["P", "4a", 0, 0.3403, 0.4868], ["N", "4a", 0, 0.3811, 0.8331], ["N", "8b", 0.1445, 0.196, 0.4042]], "relaxed_in": "r²SCAN", "starting_structure": "a calculated one from the Materials Project", "before_relaxation": {"space_group": "Cmc2_1", "cell": {"a": 9.332, "b": 5.45, "c": 4.93}, "sites": [["Zn", "8b", 0.1648, 0.1592, 0], ["P", "4a", 0, 0.3404, 0.4871], ["N", "4a", 0, 0.3821, 0.8326], ["N", "8b", 0.1441, 0.1962, 0.4048]]}}, "notes_on_the_results": {"notes": ["Relaxed Zn₂PN₃: space group Cmc2_1, 12 atoms in the primitive cell, 10.47 Å³ per atom, 5.38 g/cm³", "Neighbours: Zn has 4 N (2 at 2.00, 1 at 2.01 and 1 at 2.12 Å) [ZnN₄ tetrahedron, angles 105 to 114°]. P has 4 N (2 at 1.61, 1 at 1.70 and 1 at 1.72 Å). N1 has 2 P at 1.70 and 1.72 Å (124° apart) and 2 Zn at 2.12 Å. N2 has 1 P at 1.61 Å and 3 Zn (2 at 2.00 and 1 at 2.01 Å). The shortest Zn–Zn distance is 3.02 Å.", "Formation energy: −0.520 eV per atom, from hcp Zn (space group P6_3/mmc), black P (space group Cmce; measured enthalpies usually start from red P or else from white P, which lies higher) and N₂ molecules.", "Magnetism: no moments survive from a start with parallel spins.", "Band gap (r²SCAN): 3.09 eV, indirect, from a point near k = (0, 0.67, 0) to Γ. The least direct gap is 3.82 eV, at Γ. Here k is in the reciprocal axes of the conventional cell."]}, "run_times": {"this_calculation": ["ABINIT, r²SCAN single point, 2 runs (12 atoms): 2.2 min (48 k-points, spin-polarised, light settings) and 2.8 min (144 k-points) on 16 vCPUs (Intel Xeon).", "The learned potential PET-OMat, finite-difference Hessian to precondition DFT's relaxation (12 atoms): 9 s on 4 vCPUs (Intel Xeon).", "ABINIT, r²SCAN relaxation (12 atoms, 48 k-points, 2 steps): 2.4 min on 16 vCPUs (Intel Xeon).", "ABINIT, r²SCAN single point with band energies (12 atoms, 72 k-points, bands at 121 k-points): 3.1 min on 16 vCPUs (Intel Xeon).", "Together these used 2.8 vCPU-hours."]}}